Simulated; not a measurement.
{"material": "amorphous SiO₂/largely crystalline HfO₂ with an oxide layer of 75% Ge and 25% Al", "family": "dipole layers between amorphous silica and largely crystalline hafnia", "design": {"dopant": "Ge", "codopant": "Al", "share": 25}, "added_cations_1e14_per_cm2": {"Al": 1.81, "Ge": 5.44}, "method": "Learned potentials made this structure. NEP89 quenched the two films, and PET-MAD relaxed them, and then, with every mass set to 25 u, melted the middle of the stack at 5000 K, held it at 3200 K for 4.5 ps, cooled it to 1400 K in 9 ps and then to 100 K, and relaxed it. r²SCAN at 500 eV (PAW, Γ point, dipole correction) then relaxed it for up to 12 steps, towards 0.12 eV/Å. Atoms tagged 0 stayed where the potentials put them, and those tagged 2 moved as one body. The undoped stacks' and crystalline oxides' values were calculated beforehand in the DFT code, with the same PAW files. A threshold shift is the vacuum step of a blank, which is the same stack with a layer of HfO₂, less this stack's.", "check_against_measurements": "This method missed its check: for six elements, differences between mean shifts were 0.32 V off, where 0.25 was allowed and predicting no change gives 0.44. That supports a large change's direction, and not its size. The other quantities are unchecked. Measured with Al alone, in other stacks: +40 mV for each 10¹⁴/cm² (Suarez-Segovia et al., IEEE Electron Device Letters), and +0.12 V for 0.56 nm of its oxide (Zheng et al., IEEE Transactions on Electron Devices, 2022). No measured shift was compared for Ge.", "limits": "There is no silicon channel, gate metal or fixed charge, and the layer was put at the interface by hand. The potentials have no explicit long-range electrostatics. PET-MAD's energies favour large dipoles more than r²SCAN's do, so it probably exaggerates differences between layers. The slab's free faces can set its gap. The melt's height is fixed by an assumed volume for each oxide, which the added thickness mostly repeats.", "note": "This is one small glass. Its step scatters from glass to glass by 0.6 to 1.2 V, depending on the layer, so only the mean of many is a prediction. A state's shares are as the DFT code divides it among the atoms, and another division would give other shares.", "zero_of_the_shifts": "The blank only adds HfO₂ to HfO₂, which should shift nothing, yet its vacuum step lies 0.26 ± 0.05 V from that of the stack with no layer, for an unknown cause. So the zero of these shifts is unsure by about that much, and those from the blank were mostly more negative than the measured ones.", "threshold_shift_of_all_cells_V": {"mean": 0.017, "standard_error": 0.077, "cells": 126, "mean_from_the_stack_with_no_layer": 0.277}, "r2SCAN": {"vacuum_step_hafnia_less_silica_eV": -1.102, "slab_gap_eV": 3.666, "highest_filled_state_shares": {"O": 0.96, "Si": 0.0, "Hf": 0.03, "Ge": 0.0, "Al": 0.01}, "lowest_empty_state_shares": {"O": 0.6, "Si": 0.03, "Hf": 0.06, "Ge": 0.3, "Al": 0.01}, "threshold_shift_V": -0.756, "largest_force_left_eV_per_angstrom": 0.31, "dopants": {"Al": {"effective_coordination_number": 3.69, "oxygen_bond_angstrom": 1.757, "share_of_its_oxygens_on_Si": 0.43, "share_of_its_oxygens_on_Hf": 0.29}, "Ge": {"effective_coordination_number": 3.91, "oxygen_bond_angstrom": 1.754, "share_of_its_oxygens_on_Si": 0.3, "share_of_its_oxygens_on_Hf": 0.45}}, "Si_O_Si_bridges": 42, "oxygens_on_one_Si": 12, "O_O_bonds": 0}, "structure_from_the_learned_potentials": {"cell_angstrom": [10.5, 10.5, 29.0], "elements": "O O Si O Si O O O O O Si Si O O O O O O O Si O O Si O O O O O Si O O O O Si O Si O Si O O Si O O O Si O O O Si O Si Si Si Si Si O O O O O O O O O Si Si Si Si O Si O Si Hf O O O Hf Hf O O O O O O Hf Hf O O O O O O O O O O O O O O O Hf Hf O O Hf Hf O O Hf Hf O O O Hf O O Hf Hf Hf O Hf O O O O O Hf O O Hf Hf O Hf O O O O Hf Hf O O Hf Hf O Ge O Ge O Al O Ge O Ge O O O O O O O Ge O Al O Ge O", "tags": "00010011011110000011101100110101000001010110010010111111110011111000000011221221212122212111122122222211211112222122112211212112221121111212111211111111111111111111111", "positions_angstrom": [[3.497, 2.172, 6.257], [4.709, 10.22, 8.584], [0.591, 2.062, 8.619], [7.453, 2.616, 9.197], [2.102, 1.363, 6.267], [1.678, 7.81, 5.159], [0.894, 2.041, 10.206], [2.848, 3.42, 11.463], [9.574, 1.588, 8.275], [8.394, 0.746, 10.65], [6.677, 3.922, 9.7], [8.451, 4.573, 12.173], [5.311, 7.57, 10.441], [1.025, 2.388, 5.602], [9.637, 4.157, 6.35], [4.038, 8.484, 5.811], [7.383, 0.137, 8.226], [5.687, 0.768, 6.417], [0.742, 8.227, 13.797], [4.075, 4.452, 11.243], [10.374, 6.105, 10.086], [10.448, 8.305, 8.892], [4.62, 1.017, 9.578], [7.502, 4.671, 10.882], [1.365, 6.654, 7.54], [8.922, 6.267, 7.971], [8.03, 7.452, 10.136], [2.436, 7.896, 9.799], [2.509, 8.99, 5.917], [1.346, 5.876, 12.234], [2.26, 10.498, 5.392], [3.235, 1.048, 10.373], [4.19, 7.248, 8.188], [8.236, 1.189, 9.094], [9.948, 6.637, 5.624], [6.011, 10.142, 7.558], [7.526, 5.428, 5.93], [3.902, 7.138, 9.757], [5.747, 3.474, 6.332], [4.598, 9.513, 16.581], [4.978, 2.168, 6.872], [7.938, 3.839, 13.488], [5.843, 1.439, 15.334], [4.911, 2.234, 8.515], [9.001, 5.64, 6.479], [6.635, 7.186, 12.663], [5.216, 6.1, 6.292], [1.629, 1.094, 7.816], [7.072, 0.663, 14.627], [0.963, 3.523, 7.979], [3.416, 8.696, 17.204], [9.372, 7.091, 9.276], [7.031, 0.384, 11.482], [2.181, 1.968, 11.193], [6.762, 7.773, 11.147], [3.572, 5.655, 10.301], [0.912, 0.282, 15.134], [5.271, 3.702, 10.482], [6.573, 4.87, 8.385], [2.074, 9.091, 7.47], [6.925, 9.319, 11.456], [5.77, 1.005, 10.703], [8.486, 1.329, 15.024], [1.808, 1.291, 12.623], [10.44, 5.54, 11.571], [6.244, 4.941, 6.778], [4.938, 7.596, 6.82], [1.471, 7.997, 8.465], [6.199, 8.6, 7.092], [1.042, 6.544, 5.941], [1.518, 5.007, 5.657], [0.704, 3.779, 6.377], [9.842, 9.525, 19.587], [1.51, 2.362, 19.797], [6.362, 6.464, 22.025], [9.862, 3.941, 21.836], [7.622, 4.217, 18.4], [8.112, 5.349, 22.318], [8.108, 9.228, 23.771], [8.558, 7.955, 19.847], [6.362, 3.94, 21.834], [5.357, 6.988, 14.956], [2.862, 6.463, 22.027], [1.023, 10.452, 20.288], [4.611, 5.35, 22.317], [1.11, 0.101, 22.303], [8.115, 6.789, 23.838], [7.953, 5.547, 20.126], [9.861, 1.22, 22.017], [3.491, 1.351, 17.79], [8.942, 6.13, 17.732], [10.006, 4.038, 19.024], [3.429, 5.129, 19.237], [4.609, 9.229, 23.775], [4.612, 6.788, 23.841], [1.448, 5.657, 17.401], [6.359, 9.192, 21.822], [4.61, 3.975, 23.787], [9.862, 6.466, 22.016], [4.61, 1.533, 23.832], [9.862, 9.195, 21.82], [6.362, 7.938, 23.408], [2.733, 7.225, 19.754], [6.558, 8.226, 18.037], [2.862, 9.19, 21.821], [1.698, 4.522, 15.796], [9.823, 6.334, 19.536], [7.952, 2.704, 19.687], [3.094, 2.439, 15.022], [1.11, 5.349, 22.316], [9.862, 7.937, 23.403], [1.112, 3.975, 23.788], [1.111, 1.532, 23.834], [4.043, 4.425, 16.518], [2.862, 7.938, 23.408], [2.861, 1.216, 22.016], [5.88, 2.933, 18.163], [4.575, 2.352, 16.537], [9.862, 2.682, 23.416], [6.361, 2.682, 23.414], [4.679, 0.58, 20.172], [9.91, 2.085, 19.846], [8.11, 3.975, 23.79], [1.2, 5.707, 20.237], [2.86, 3.939, 21.832], [0.621, 7.929, 19.321], [1.547, 3.119, 17.126], [4.61, 0.1, 22.302], [1.107, 6.788, 23.838], [6.361, 1.216, 22.02], [6.496, 1.276, 19.406], [1.582, 4.135, 18.794], [8.111, 1.533, 23.836], [2.8, 0.702, 19.481], [3.706, 7.142, 17.742], [4.637, 7.312, 20.266], [0.564, 3.006, 14.572], [1.11, 9.228, 23.774], [9.055, 3.222, 14.99], [8.111, 0.103, 22.302], [2.886, 9.21, 18.686], [6.77, 0.396, 17.759], [6.588, 7.278, 19.684], [2.861, 2.682, 23.412], [9.937, 3.975, 11.665], [4.425, 5.499, 17.828], [3.498, 7.633, 12.773], [4.406, 6.373, 13.683], [2.74, 5.963, 14.52], [6.292, 9.486, 16.895], [9.129, 6.068, 12.424], [9.422, 6.624, 16.112], [10.287, 5.267, 15.342], [0.823, 9.066, 15.362], [6.068, 5.638, 18.382], [8.188, 0.222, 20.248], [2.291, 8.526, 16.078], [8.068, 6.854, 15.128], [8.152, 3.74, 16.603], [6.94, 9.511, 15.099], [4.642, 4.964, 12.694], [1.688, 1.655, 14.337], [9.945, 0.725, 18.472], [6.854, 7.727, 14.344], [6.984, 0.813, 13.02], [1.929, 7.07, 13.326], [10.072, 8.306, 16.324]]}, "structure_after_r2SCAN": {"cell_angstrom": [10.5, 10.5, 29.0], "elements": "O O Si O Si O O O O O Si Si O O O O O O O Si O O Si O O O O O Si O O O O Si O Si O Si O O Si O O O Si O O O Si O Si Si Si Si Si O O O O O O O O O Si Si Si Si O Si O Si Hf O O O Hf Hf O O O O O O Hf Hf O O O O O O O O O O O O O O O Hf Hf O O Hf Hf O O Hf Hf O O O Hf O O Hf Hf Hf O Hf O O O O O Hf O O Hf Hf O Hf O O O O Hf Hf O O Hf Hf O Ge O Ge O Al O Ge O Ge O O O O O O O Ge O Al O Ge O", "tags": "00010011011110000011101100110101000001010110010010111111110011111000000011221221212122212111122122222211211112222122112211212112221121111212111211111111111111111111111", "positions_angstrom": [[3.497, 2.172, 6.257], [4.709, 10.22, 8.584], [0.591, 2.062, 8.619], [7.464, 2.608, 9.218], [2.102, 1.363, 6.267], [1.678, 7.81, 5.159], [0.905, 2.077, 10.2], [2.883, 3.458, 11.43], [9.574, 1.588, 8.275], [8.438, 0.676, 10.613], [6.734, 3.937, 9.709], [8.528, 4.666, 12.196], [5.345, 7.755, 10.367], [1.025, 2.388, 5.602], [9.637, 4.157, 6.35], [4.038, 8.484, 5.811], [7.383, 0.137, 8.226], [5.687, 0.768, 6.417], [1.05, 8.338, 13.819], [4.145, 4.455, 11.252], [10.397, 6.097, 10.083], [10.448, 8.305, 8.892], [4.637, 1.011, 9.574], [7.622, 4.664, 10.861], [1.365, 6.654, 7.54], [8.922, 6.267, 7.971], [8.04, 7.484, 10.101], [2.44, 7.9, 9.8], [2.509, 8.99, 5.917], [1.449, 6.023, 12.22], [2.26, 10.498, 5.392], [3.265, 1.082, 10.381], [4.19, 7.248, 8.188], [8.236, 1.189, 9.094], [9.948, 6.637, 5.624], [6.011, 10.142, 7.558], [7.526, 5.428, 5.93], [3.93, 7.197, 9.76], [5.747, 3.474, 6.332], [5.137, 9.418, 16.416], [4.978, 2.168, 6.872], [8.047, 3.949, 13.527], [6.323, 1.499, 15.368], [4.911, 2.234, 8.515], [9.001, 5.64, 6.479], [6.572, 7.062, 12.583], [5.216, 6.1, 6.292], [1.629, 1.094, 7.816], [7.393, 0.706, 14.496], [0.963, 3.523, 7.979], [3.954, 8.607, 17.037], [9.396, 7.082, 9.269], [7.092, 0.356, 11.48], [2.198, 2.005, 11.176], [6.785, 7.802, 11.107], [3.713, 5.707, 10.333], [1.133, 0.319, 15.158], [5.344, 3.686, 10.505], [6.573, 4.87, 8.385], [2.074, 9.091, 7.47], [7.071, 9.272, 11.692], [5.818, 0.883, 10.657], [8.889, 1.291, 14.657], [1.79, 1.334, 12.588], [10.532, 5.649, 11.612], [6.244, 4.941, 6.778], [4.938, 7.596, 6.82], [1.471, 7.997, 8.465], [6.199, 8.6, 7.092], [1.042, 6.544, 5.941], [1.518, 5.007, 5.657], [0.704, 3.779, 6.377], [10.543, 9.292, 19.306], [2.193, 2.168, 19.571], [7.072, 6.239, 21.782], [10.572, 3.716, 21.592], [8.163, 3.99, 18.257], [8.822, 5.123, 22.074], [8.818, 9.002, 23.528], [9.279, 7.736, 19.524], [7.072, 3.714, 21.59], [5.595, 7.094, 14.872], [3.572, 6.238, 21.784], [1.674, 10.288, 20.056], [5.321, 5.124, 22.074], [1.82, -0.124, 22.06], [8.825, 6.564, 23.594], [8.682, 5.328, 19.884], [10.571, 0.995, 21.774], [4.078, 1.239, 17.678], [9.324, 5.955, 17.493], [10.726, 3.741, 18.742], [4.062, 5.026, 18.866], [5.319, 9.003, 23.532], [5.322, 6.563, 23.597], [1.548, 5.565, 17.393], [7.069, 8.967, 21.579], [5.32, 3.75, 23.543], [10.572, 6.241, 21.772], [5.319, 1.308, 23.589], [10.572, 8.97, 21.577], [7.072, 7.713, 23.165], [3.426, 7.052, 19.58], [7.131, 8.083, 17.798], [3.572, 8.964, 21.578], [1.924, 4.767, 15.672], [10.558, 6.082, 19.131], [8.647, 2.495, 19.498], [3.643, 1.856, 14.718], [1.82, 5.124, 22.073], [10.572, 7.711, 23.159], [1.822, 3.75, 23.545], [1.821, 1.307, 23.591], [5.029, 4.446, 16.108], [3.572, 7.713, 23.165], [3.57, 0.99, 21.773], [6.477, 2.778, 18.163], [4.822, 2.374, 16.294], [10.571, 2.457, 23.172], [7.071, 2.456, 23.17], [5.386, 0.323, 19.963], [10.573, 1.81, 19.588], [8.82, 3.749, 23.547], [1.9, 5.458, 20.016], [3.57, 3.714, 21.589], [1.351, 7.71, 19.142], [2.765, 3.339, 16.802], [5.32, -0.126, 22.058], [1.816, 6.562, 23.594], [7.071, 0.991, 21.776], [7.15, 1.125, 19.207], [2.288, 3.916, 18.648], [8.821, 1.308, 23.593], [3.492, 0.501, 19.343], [4.192, 7.004, 17.425], [5.34, 7.131, 20.006], [1.026, 3.032, 14.687], [1.82, 9.002, 23.531], [9.428, 3.167, 14.746], [8.821, -0.123, 22.059], [3.563, 9.042, 18.569], [7.499, 0.25, 17.576], [7.304, 7.107, 19.429], [3.571, 2.456, 23.168], [10.069, 4.074, 11.825], [5.112, 5.456, 17.499], [3.725, 7.656, 12.643], [4.775, 6.472, 13.505], [2.989, 6.085, 14.495], [6.826, 9.42, 16.759], [9.168, 6.196, 12.368], [9.678, 6.664, 15.95], [10.576, 5.403, 15.065], [1.157, 9.114, 15.416], [6.705, 5.51, 18.193], [8.964, 0.044, 20.011], [2.692, 8.638, 16.038], [8.357, 7.027, 14.964], [8.78, 3.499, 16.47], [7.3, 9.549, 14.879], [4.699, 4.925, 12.714], [2.012, 1.582, 14.308], [10.674, 0.49, 18.164], [7.075, 7.817, 14.215], [7.052, 0.968, 12.94], [2.178, 7.154, 13.293], [10.453, 8.264, 16.381]]}, "run_times": ["melt and quench of 2 cells with the learned potential PET-MAD, 64 runs (167 atoms): 1,915 to 5,042 s each on 4 vCPUs (AMD EPYC, Intel Xeon).", "r²SCAN relaxation, 128 runs (167 atoms): 102 to 1,306 s each on 16 vCPUs (AMD EPYC, Intel Xeon).", "HSE06 single point, 4 runs (167 atoms): 376 to 426 s each on 16 vCPUs (AMD EPYC)."]}